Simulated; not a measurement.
{"formula": "CdS", "space_group": "P6_3mc", "property": "a dopant's or impurity's charge states, levels and formation energy", "of": {"defect": "interstitial Cu"}, "series": ["Guests between the atoms in CdS (P6_3mc)", "Cu between the atoms in different crystals"], "results": {"r²SCAN+rVV10": {"method": {"name": "r²SCAN+rVV10 supercell at one k-point, searched from several starting structures in PBEsol, corrected for its size, and set against HSE06's band edges, with the energies of the states that are stable or nearly so from a larger supercell of 96 atoms", "program": "VASP 6.6.1 for the supercells and the alignment of the band edges, and our DFT code for the host's permittivities, gap in HSE06 and competing phases, with our own scripts for the search, the relaxations and the size correction", "known_error": "As it's run here, against 10 measured levels of interstitials (all in Si or Ge), this method was 0.08 eV off on average, or 7% of the gap (18% at worst), where guessing mid-gap is 27% off. Any that it didn't find in the gap (2) count as at its edge. That passed our mark. The tests of the method as it's run here weren't blind: the calculation, and our rules for which values count, were refined after results on those cases had been seen, though nothing was fitted to them. Formation energies were checked only for 8 interstitial 3d metals in Si, and were 0.43 eV (16%) from measured ones on average, and mostly too low.", "formation_energies": "They are VASP's, all lowered by 0.01 eV, which is our DFT code's difference from it on single points at a charge of +1, each with its own elements. That is because VASP's PAW files here are lighter."}, "values": {"host_band_gap_in_HSE06_eV": 2.23, "stable_charges": [1, 0], "transition_levels": [{"charges": "+1/0", "rests_on": "a hydrogen-like model with r²SCAN's band mass", "above_valence_band_eV": 2.2, "below_conduction_band_eV": 0.03, "kind": "shallow donor"}], "formation_energy_with_fermi_level_at_valence_band_top_eV": {"+2": 0.0, "+1": -0.46, "0": 1.74}, "formation_energy_with_fermi_level_in_mid_gap_eV": 0.66, "growth_for_these_energies": {"favours_the_defect": "most", "chemical_potentials_from_elements_at_0_K_eV": {"Cu": 0.0}, "in_equilibrium_with": ["elemental Cu"]}}, "bader_charges": {"method": "Bader's partition of r²SCAN+rVV10's density in our DFT code, on VASP's structures and spins, in units of e. They are usually much smaller than formal charges.", "by_the_cell's_charge": {"+1": {"guest": 0.44, "nearest_neighbours": [{"element": "Cd", "count": 3, "mean_charge": 0.93, "in_the_perfect_crystal": 0.94}, {"element": "S", "count": 3, "mean_charge": -0.94, "in_the_perfect_crystal": -0.94}]}}}, "second_code": {"method": "Our DFT code repeated the stable states in r²SCAN+rVV10 as single points on VASP's structures and spins, with its own PAW files and its own energies of the elements. It then searched each for a lower electronic state, with the spin free and the atoms held. The structures, the band edges, any change in a larger supercell and any hydrogen-like estimate are taken from the first calculation, so those aren't checked.", "formation_energy_from_the_elements_in_mid_gap": {"VASP_eV": 0.67, "dft_eV": 0.66, "difference_as_percent": -1.6}, "search_by_charge": {"+1": "It found no state more than 0.05 eV lower."}}}, "HSE06": {"method": {"name": "HSE06 supercell at one k-point, with the atoms relaxed from where r²SCAN+rVV10 left them after a search in PBEsol, and corrected for its size, with r²SCAN+rVV10's changes of energy in a larger supercell of 96 atoms", "program": "Our DFT code, after the semilocal runs in VASP 6.6.1, with our own scripts for the search, the relaxations and the size correction", "known_error": "As it's run here, against 9 measured levels of interstitials (all in Si or Ge), this method was 0.13 eV off on average, or 12% of the gap (28% at worst), where guessing mid-gap is 26% off. Any that it didn't find in the gap (2) count as at its edge. That missed our pass mark, since it lacked over a fifth of the levels. It gave no value for 1 more. The tests of the method as it's run here weren't blind: the calculation, and our rules for which values count, were refined after results on those cases had been seen, though nothing was fitted to them."}, "values": {"host_band_gap_eV": 2.23, "stable_charges": [1, 0], "transition_levels": [{"charges": "+1/0", "rests_on": "a hydrogen-like model with r²SCAN's band mass", "above_valence_band_eV": 2.2, "below_conduction_band_eV": 0.03, "kind": "shallow donor"}]}}, "DD-RSH-CAM": {"method": {"name": "DD-RSH-CAM supercell at one k-point, with the atoms relaxed from where r²SCAN+rVV10 left them after a search in PBEsol, and corrected for its size, with r²SCAN+rVV10's changes of energy in a larger supercell of 96 atoms", "program": "Our DFT code, after the semilocal runs in VASP 6.6.1, with our own scripts for the search, the relaxations and the size correction", "known_error": "As it's run here, against 9 measured levels of interstitials (all in Si or Ge), this method was 0.23 eV off on average, or 20% of the gap (54% at worst), and mostly too high, where guessing mid-gap is 26% off. Any that it didn't find in the gap (2) count as at its edge. That missed our pass mark, since it lacked over a fifth of the levels. It gave no value for 1 more. The tests of the method as it's run here weren't blind: the calculation, and our rules for which values count, were refined after results on those cases had been seen, though nothing was fitted to them."}, "values": {"host_band_gap_eV": 2.81, "stable_charges": [2, 1, 0], "transition_levels": [{"charges": "+2/+1", "above_valence_band_eV": 0.36, "below_conduction_band_eV": 2.45}, {"charges": "+1/0", "rests_on": "a hydrogen-like model with r²SCAN's band mass", "above_valence_band_eV": 2.78, "below_conduction_band_eV": 0.03, "kind": "shallow donor"}], "capture_of_a_carrier": {"charge_before": 2, "captures": "electron", "zero_phonon_line_eV": 2.45, "relaxation_energy_eV": 0.47, "mean_phonon_energy_meV": 26, "huang_rhys_factor": 18.3, "classical_barrier_to_nonradiative_capture_eV": 2.07, "emission_peak_if_radiative_eV": 1.98, "emission_width_at_300_K_eV": 0.38}}}}, "agreement": "The functionals r²SCAN+rVV10, HSE06 and DD-RSH-CAM agree that this defect can turn positive (a donor level), but not on its charges: in r²SCAN+rVV10 and HSE06 it is stable at a charge of +1 and 0; in DD-RSH-CAM at +2, +1 and 0. A level counts here however deep it is, and needn't dope the crystal. The one level that can be compared is (+1/0): r²SCAN+rVV10, HSE06 and DD-RSH-CAM make it shallow by the same hydrogen-like model, and differ by under 1% of the gap. These results aren't independent: the hybrids start from r²SCAN+rVV10's structures and spins, or from each other's, and try no other charge, and r²SCAN+rVV10 takes HSE06's band edges.", "formation_energy_from_the_elements_in_mid_gap": {"about": "The guest comes from its element at 0 K, and any atom that it replaces returns to its own, so no compound limits their chemical potentials. The Fermi level is in the middle of HSE06's gap, and each method has its own lowest charge there. The elements have r²SCAN's structures and magnetic orders in each method, but for weak moments and moves worth under 0.05 eV, and any change that r²SCAN found in a larger supercell is added in each. Unless it's noted otherwise, the r²SCAN and rev-vdW-DF2 values are VASP's, shifted by our DFT code's difference from it on single points in r²SCAN. The HSE06 value comes from the same code and supercells as its levels, with no dispersion forces. The rev-vdW-DF2 value comes from single points in VASP on r²SCAN's structures and spins, at each charge within 0.5 eV of the lowest in r²SCAN. HSE06's and rev-vdW-DF2's formation energies haven't been checked against measurements.", "r²SCAN+rVV10": {"program": "VASP, shifted towards our DFT code", "charge": 1, "energy_eV": 0.66}, "HSE06": {"program": "our DFT code", "charge": 1, "energy_eV": 0.46, "by_charge_with_fermi_level_at_valence_band_top_eV": {"+1": -0.65}}, "rev-vdW-DF2": {"program": "VASP, shifted towards our DFT code", "charge": 1, "energy_eV": 0.72}, "agreement": {"on_the_sign": "they agree", "spread_eV": 0.26, "spread_as_percent_of_the_mean_size": 42}}, "explaining_quantities": {"about": "These are for the first supercell, and the charges that came out stable, except those whose energy is only an estimate. Each functional relaxes from the last one's structure, and stops once it's predicted to gain under 8 meV more (16 in r²SCAN, after its first step), so distances may be a few hundredths of an Å off its own minimum, or still the last one's. One k-point can split bonds that should be equal, by as much as 6% for a soft centre in a narrow gap, and so a splitting of that size doesn't show a real distortion. A guest's move off its site may be false too. Orbitals are Kohn–Sham ones at the supercell's one k-point, which misses the band edges, and count from that functional's own valence-band top with no correction for the cell's charge, so they aren't transition levels. The nearest atoms needn't all be bonded.", "host_band_edges_on_r²SCAN+rVV10's_structure_with_the_mean_potentials_aligned": {"r²SCAN+rVV10": {"valence_band_top_eV": 0.0, "conduction_band_bottom_eV": 1.6}, "HSE06": {"valence_band_top_eV": -0.38, "conduction_band_bottom_eV": 1.85}}, "host_static_permittivity_in_r²SCAN_principal_values": [8.5, 8.5, 9.1], "r²SCAN+rVV10": {"moments_and_shares": "within VASP's atomic spheres", "by_charge": {"+1": {"no_atom_moved_in_this_functional": true, "nearest_atoms_Å": {"S": [2.3, 2.3, 2.31], "Cd": [2.76, 2.77, 2.77]}, "largest_move_of_a_host_atom_Å": 0.23, "the_cell's_moment_μB": 0, "highest_filled_orbital": {"eV": 0.01, "percent_on_the_guest": 41}, "lowest_empty_orbital": {"eV": 2.43, "percent_on_the_guest": 3}}}}, "HSE06": {"moments_and_shares": "Hirshfeld's and Voronoi's, in our DFT code", "by_charge": {"+1": {"nearest_atoms_Å": {"S": [2.31, 2.31, 2.32], "Cd": [2.77, 2.78, 2.78]}, "largest_move_of_a_host_atom_Å": 0.24, "the_cell's_moment_μB": 0, "highest_filled_orbital": {"eV": -0.13, "percent_on_the_guest": 12}, "lowest_empty_orbital": {"eV": 3.07, "percent_on_the_guest": 2}}}}, "DD-RSH-CAM": {"moments_and_shares": "Hirshfeld's and Voronoi's, in our DFT code", "by_charge": {"+2": {"nearest_atoms_Å": {"S": [2.26, 2.26, 2.26], "Cd": [2.88]}, "largest_move_of_a_host_atom_Å": 0.34, "the_cell's_moment_μB": 1, "moment_on_the_guest_μB": 0.82, "highest_filled_orbital": {"eV": -0.3, "percent_on_the_guest": 0}, "lowest_empty_orbital": {"eV": 3.05, "percent_on_the_guest": 65}}, "+1": {"nearest_atoms_Å": {"S": [2.32, 2.33, 2.33], "Cd": [2.78, 2.79, 2.79]}, "largest_move_of_a_host_atom_Å": 0.24, "the_cell's_moment_μB": 0, "highest_filled_orbital": {"eV": -0.21, "percent_on_the_guest": 3}, "lowest_empty_orbital": {"eV": 3.69, "percent_on_the_guest": 2}}}}}, "structure": {"host": {"relaxed_in": "r²SCAN+rVV10", "relaxed_by": "our DFT code", "cell": {"a": 4.144, "c": 6.736}, "sites": [["Cd", "2b", "1/3", "2/3", 0], ["S", "2b", "1/3", "2/3", 0.3768]], "starting_structure": "a measured one from the Crystallography Open Database"}, "defect_in_r²SCAN+rVV10": {"supercell_vectors_Å": [[8.287, 0.0, -6.736], [-4.144, 7.177, -6.736], [4.144, 7.177, 6.736]], "the_16_nearest_atoms_from_the_guest_by_charge_Å": {"+1": [["S", -0.02, 2.3, 0.06], ["S", 1.99, -1.16, 0.06], ["S", -1.99, -1.16, 0.05], ["Cd", 2.21, 1.28, 1.03], ["Cd", -2.24, 1.27, 1.02], ["Cd", 0.0, -2.58, 1.02], ["Cd", -0.05, 2.35, -2.5], ["Cd", 2.04, -1.22, -2.51], ["Cd", -2.1, -1.24, -2.52], ["S", 2.03, 1.18, -3.3], ["S", -2.12, 1.16, -3.31], ["S", -0.02, -2.42, -3.31], ["S", 2.05, 1.17, 3.51], ["S", -2.11, 1.17, 3.51], ["S", -0.04, -2.44, 3.51], ["S", 4.19, 2.41, 0.07]]}}}, "notes": {"on all the methods": ["Charges from +3 to −1 were calculated, in a supercell of 48 atoms whose images lie 10.7 Å apart. There, at one mean-value k-point, away from Γ, VASP relaxed 40 defect structures with PBEsol, and then, with r²SCAN+rVV10, the best at each charge that the defect held. A relaxation stops, often at its first step in the second functional, once it is predicted to gain under 4 meV more in the first or 8 meV in the second (16 after its first step), and that gain is counted. One that runs out of steps may have up to 50 meV left. The size correction (after Kumagai and Oba) uses a static permittivity of 8.5 to 9.1 by axis. Of the structures in PBEsol, 24 began from random places, at charges of +2 and +1, and one of these came to no usable end. Where PBEsol left other forms near the best there, the lowest few were relaxed in r²SCAN+rVV10 too. Last, one in PBEsol began from the best structure of a nearby charge. That stage found no clearly lower state that is counted.", "Only its likeliest places and some random ones were calculated, so a lower one may have been missed.", "A guest that takes a host atom's site, and leaves that atom between the others, can count as this defect too, but the search often misses such forms. The values aren't compared with those of the two as separate defects, which may cost less.", "Only the nearest neighbours are listed, so longer bonds may be left out.", "Every value leaves out spin–orbit coupling, which in r²SCAN+rVV10 hardly changes the host's gap.", "The host was relaxed with its symmetry kept. On a coarser k-mesh that both codes took, VASP's gap with the supercell's PAW files differs from our DFT code's in HSE06 by −0.007 eV (−0.3%), and in DD-RSH-CAM by +0.011 eV (+0.4%).", "DD-RSH-CAM's share of exact exchange comes from the electronic permittivity in r²SCAN, and wasn't made self-consistent. Fitted to the screening in the random-phase approximation on r²SCAN's bands, its inverse range is 1.25 Å⁻¹.", "The search can still miss a lower structure. In 91 settled defects of a random sample, twelve further random starting structures at each charge that they held lowered the least energy at some Fermi level by over 0.1 eV in 11, in r²SCAN's first supercell. The median of those falls was 0.4 eV (17% of the gap), and the largest 1.9 eV. Counting unstable charges too, 27 of 424 states fell by over 0.1 eV. This record's values include no such further random structures.", "To scale any error here, 0.1 eV is 4.5% of this crystal's gap in HSE06. The tests and other runs of ours that the methods' notes cite mostly used earlier builds of the programs."], "on r²SCAN+rVV10": ["Aligned by the mean electrostatic potential, HSE06's valence-band top lies 0.38 eV below r²SCAN+rVV10's, and its conduction-band bottom 0.26 eV above r²SCAN+rVV10's, whose gap is 1.60 eV with the supercell's settings. Unless it is said below, a deep level stays put while those edges move, so its depth changes by that edge's shift.", "With r²SCAN+rVV10, VASP also relaxed the states that are stable or nearly so in a larger supercell, of 96 atoms whose images lie 13.5 Å apart, and corrected them likewise. That changed their energies by 0.00 eV at +1. The results include those changes, while the structures are the first cell's. Any other charge takes the change of the nearest one that was repeated. Counting from the valence-band top, the first cell alone gave (+1/0) shallow, about 0.03 eV from the conduction-band bottom by a hydrogen-like model.", "The level (+1/0) is shallow: no deeper state of its electron was found by a search that began in PBEsol, and a hydrogen-like model with a calculated band mass of 0.17 free-electron masses binds it by roughly 0.03 eV.", "At a charge of +1, it has 3 S at 2.30 Å and 3 Cd at 2.77 Å.", "Where Cu has a partly filled d or f shell, its levels are less sure, since r²SCAN misplaces such a shell.", "With the Fermi level at the valence-band top, the formation energy is 0.79 eV at a charge of +3 and 5.01 eV at −1. By these runs those charges are never stable, and in a larger cell the defect may not keep them.", "With the Fermi level less than 0.46 eV above the valence-band top its energy is below zero, so it would form until it had pushed the Fermi level back.", "At a charge of +2, where it isn't stable, the last carriers may be the band's own, which only so small a cell holds near the defect.", "The chemical potentials rest on energies at 0 K in r²SCAN+rVV10, by our DFT code, of the elements, the host and any competing phases, each relaxed within its symmetry and searched for lower magnetic states in small cells. Those phases were picked from lists of known and predicted crystals by earlier calculations and learned potentials' estimates, so one may have been missed. Unmeasured cells that seem to be only the host with a little of the guest weren't counted."], "on HSE06": ["Our DFT code then relaxed the perfect cell and five of the defect's structures in HSE06, on the same lattice but without dispersion forces. The perfect cell's atoms hardly moved. The valence-band top and the gap of 2.23 eV are HSE06's by our DFT code for the crystal's own cell, whose atoms were relaxed likewise, but on a k-mesh and with its symmetry kept. That hardly changed the gap.", "At each structure's end our DFT code searched for a lower electronic state, with the net spin free. The atoms were held in that search, so it can miss a state that is lower only once they have moved. At a charge of +3 it found a state 0.08 eV lower, with a net moment of 0.0 μB, which isn't counted, since a carrier is in a band or a wide orbital there, which gains too much by exchange with itself in so small a cell.", "With r²SCAN+rVV10, VASP also relaxed the states that are stable or nearly so in a larger supercell, of 96 atoms whose images lie 13.5 Å apart, and corrected them likewise. That changed their energies by 0.00 eV at +1. HSE06 wasn't run in that cell, and its energies at those charges are given the same changes. Any other charge takes the change of the nearest one that was repeated.", "As the Fermi level rises through the gap, the defect's charge goes from +1 to 0. (+1/0) is shallow: no deeper state of its electron was found, and a hydrogen-like model with a calculated band mass of 0.17 free-electron masses binds it by roughly 0.03 eV. No negative state was found to be stable in the gap.", "Counting from the valence-band top, the study from r²SCAN+rVV10's energies, in the same gap, has (+1/0) shallow, about 0.03 eV from the conduction-band bottom by a hydrogen-like model.", "At a charge of +1, it has 3 S at 2.31 Å and 3 Cd at 2.78 Å.", "In HSE06 some of the charge is in a band at a charge of 0, so that state is left out.", "The defect's own relaxation in HSE06 gained 0.01 eV at +3, 0.06 eV at +2, 0.01 eV at +1 and 0.01 eV at −1.", "Where Cu has a partly filled d or f shell, its levels are less sure, since its starting structures and spins come from semilocal functionals, and a hybrid too can misplace such a shell.", "These further numbers aren't settled. A state at a charge of 0 isn't counted, since some of the charge is in a band. If it is counted, then by HSE06's own states, at +3, +2, +1, 0 and −1, (+1/0) lies 0.58 eV inside the conduction band. The energy of so spread an electron depends on the cell. At its one k-point, the perfect crystal's lowest empty level lies 0.93 eV above the conduction-band bottom, and the electron gains up to 0.11 eV by exchange with itself.", "A shallow level's depth isn't the hybrid's own, since the model takes the mass and permittivity that the study in r²SCAN used."], "on DD-RSH-CAM": ["Our DFT code then relaxed the perfect cell and five of the defect's structures in DD-RSH-CAM, on the same lattice but without dispersion forces. The perfect cell's atoms hardly moved. The valence-band top and the gap of 2.81 eV are DD-RSH-CAM's by our DFT code for the crystal's own cell, whose atoms were relaxed likewise, but on a k-mesh and with its symmetry kept. That hardly changed the gap. DD-RSH-CAM's share of exact exchange falls from 100% at short range to 18% at long range, which is the inverse of the crystal's electronic permittivity, and is half way between at 0.4 Å.", "At each structure's end our DFT code searched for a lower electronic state, with the net spin free. The atoms were held in that search, so it can miss a state that is lower only once they have moved. For the states that count it found none more than 0.03 eV lower.", "With r²SCAN+rVV10, VASP also relaxed the states that are stable or nearly so in a larger supercell, of 96 atoms whose images lie 13.5 Å apart, and corrected them likewise. That changed their energies by 0.00 eV at +1. DD-RSH-CAM wasn't run in that cell, and its energies at those charges are given the same changes. Any other charge takes the change of the nearest one that was repeated.", "As the Fermi level rises through the gap, the defect's charge goes from +2 to +1, then 0. (+2/+1) lies 0.36 eV above the valence-band top and 2.45 eV below the conduction-band bottom. (+1/0) is shallow: no deeper state of its electron was found, and a hydrogen-like model with a calculated band mass of 0.17 free-electron masses binds it by roughly 0.03 eV. No negative state was found to be stable in the gap.", "Counting from the valence-band top, the study from r²SCAN+rVV10's energies, in HSE06's gap of 2.2 eV, has (+1/0) shallow, about 0.03 eV from the conduction-band bottom by a hydrogen-like model.", "At a charge of +1, it has 3 S at 2.33 Å and 3 Cd at 2.79 Å. At a charge of +2, with one unpaired electron and 82% of the atoms' spin on one Cu, it has 3 S at 2.26 Å.", "In DD-RSH-CAM some of the charge is in a band at a charge of +3 and 0, so those are left out.", "The defect's own relaxation in DD-RSH-CAM gained 0.20 eV at +2, 0.03 eV at +1 and 0.01 eV at −1.", "At a charge of +2 the defect can capture an electron from the conduction-band bottom, which frees 2.45 eV. The atoms then move, by 3.2 amu^½ Å in mass-weighted distance, and give 0.47 eV to phonons, so the emission peaks at 1.98 eV. Of that relaxation, 0.12 eV is the correction for the cell's size, mostly for the ions' polarisation beyond it. The motion and its forces are only those within the cell. By the forces that set off that motion, the phonons' mean energy is 26 meV, and so the Huang–Rhys factor is 18. That makes the band 0.26 eV wide at half its height in the cold, and 0.38 eV at 300 K. The two states' parabolas cross 2.1 eV up, which is the classical barrier to capture without light. Any error in DD-RSH-CAM's gap passes into these energies. Stiff modes rule the phonons' mean energy, so the Huang–Rhys factor is a lower bound. This isn't the light of a transition within Cu's own d or f shells, which wasn't calculated. This hybrid's light, as it's calculated here, wasn't checked against measurement.", "Where Cu has a partly filled d or f shell, its levels are less sure, since its starting structures and spins come from semilocal functionals, and a hybrid too can misplace such a shell.", "These further numbers aren't settled. A state at a charge of 0 isn't counted, since some of the charge is in a band. If it is counted, then by DD-RSH-CAM's own states, at +3, +2, +1, 0 and −1, (+1/0) lies 0.41 eV inside the conduction band. The energy of so spread an electron depends on the cell. At its one k-point, the perfect crystal's lowest empty level lies 0.98 eV above the conduction-band bottom, and the electron gains up to 0.31 eV by exchange with itself.", "A shallow level's depth isn't the hybrid's own, since the model takes the mass and permittivity that the study in r²SCAN used."]}, "run_times": ["HSE06 single point, with a search for lower states, in our DFT code (48 atoms): 313 s on 8 vCPUs (Intel Xeon).", "HSE06 relaxation, with a search for lower states, in our DFT code, 6 runs (48 to 49 atoms): 149 to 913 s each on 8 vCPUs (Intel Xeon).", "HSE06 band edges of the host in our DFT code (4 atoms): 19 s on 16 vCPUs (Intel Xeon).", "HSE06 relaxation of the host's own cell in our DFT code (4 atoms): 7 s on 8 vCPUs (AMD EPYC).", "DD-RSH-CAM single point, with a search for lower states, in our DFT code, 2 runs (48 to 49 atoms): 194 to 249 s each on 8 vCPUs (AMD EPYC, Intel Xeon).", "DD-RSH-CAM relaxation, with a search for lower states, in our DFT code, 6 runs (48 to 49 atoms): 168 to 6,410 s each on 8 vCPUs (Intel Xeon).", "DD-RSH-CAM band edges of the host in our DFT code (4 atoms): 16 s on 16 vCPUs (Intel Xeon).", "DD-RSH-CAM relaxation of the host's own cell in our DFT code (4 atoms): 24 s on 8 vCPUs (Intel Xeon).", "HSE06 single point of a reference in our DFT code (1 atoms): 14 s on 8 vCPUs (AMD EPYC).", "r²SCAN+rVV10 single point, with a search for lower states, in our DFT code, 2 runs (48 to 49 atoms): 34 to 72 s each on 8 vCPUs (AMD EPYC, Intel Xeon).", "r²SCAN+rVV10 single point of a reference in our DFT code (1 atoms): 3 s on 8 vCPUs (AMD EPYC)."]}